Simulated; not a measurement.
{"formula": "SrTaIr", "space_group": "P4/nmm", "property": "relaxed structure and formation energy", "method": {"name": "r²SCAN", "program": "dft", "known_error": "On alloys and other crystals with few anions or none in our tests, it missed measured formation enthalpies by 0.05 eV per atom and volumes by 1.5% on average. Its competing phases and elements may have used any of our builds. Put on one zero, their energies agreed within 0.13 meV per atom in nine of ten, but about one magnetic run in fifty ended in another state."}, "notes": ["A learned potential took the relaxation's first steps, and DFT finished it. No distortion of lower symmetry was looked for, except any that an order of spins or orbitals brings, so the crystal may be unstable against one.", "The values with spin–orbit coupling rest on a further run, with no atom moved. All the others leave it out.", "The hull is built from a list of measured and predicted phases of these elements, in the same method. Most of those were relaxed by a learned potential and then loosely by DFT, which in a few left the potential's cell as it was.", "In our tests the cohesive energies of 22 transition metals missed by 0.4 eV per atom on average, and a compound carries its elements' errors in proportion.", "The states at the Fermi level are averaged over about 0.1 eV.", "Our list of phases has no other structure of this formula, so none was compared."], "values": {"formation_energy_eV_per_atom": -0.437, "energy_above_hull_meV_per_atom": 18, "cohesive_energy_eV_per_atom": 6.06, "band_gap_eV": 0.0, "states_at_fermi_level_per_eV_per_atom": 0.61, "unenhanced_sommerfeld_coefficient_mJ_per_K2_per_mol_of_atoms": 1.44, "density_g_per_cm3": 9.93, "volume_Å3_per_atom": 25.69, "magnetic_order": "none", "formation_energy_with_spin_orbit_eV_per_atom": -0.441, "band_gap_with_spin_orbit_eV": 0.0, "states_at_fermi_level_with_spin_orbit_per_eV_per_atom": 0.69, "dimensions_of_bonding": 3, "is_polar": false, "nearest_neighbours_Å": {"Ta–Ir": 2.57, "Sr–Ta": 3.49}, "neighbours": {"Sr": "4 Ta at 3.49 Å, 6 Ir (4 at 3.50, 1 at 3.67 and 1 at 3.88 Å) and 4 Sr at 3.90 Å", "Ta": "4 Ir at 2.57 Å, 4 Ta at 3.19 Å and 4 Sr at 3.49 Å", "Ir": "4 Ta at 2.57 Å and 5 Sr (4 at 3.50 and 1 at 3.67 Å)"}, "lowest_mixture_of_other_formulas": [{"formula": "SrTa2Ir2", "space_group": "I4/mmm", "share_of_atoms": 0.714, "formation_energy_eV_per_atom": -0.54, "structure_is_from": "Alexandria"}, {"formula": "Sr6Ir", "space_group": "Pnma", "share_of_atoms": 0.222, "formation_energy_eV_per_atom": -0.158, "structure_is_from": "Alexandria"}, {"formula": "Ta3Ir", "space_group": "Pm-3n", "share_of_atoms": 0.064, "formation_energy_eV_per_atom": -0.542, "structure_is_by_analogy": true}], "energy_above_that_mixture_meV_per_atom": 18}, "structure": {"origin_choice": 2, "cell": {"a": 4.516, "c": 7.558}, "sites": [["Sr", "2c", 0.25, 0.25, 0.3514], ["Ta", "2a", 0.75, 0.25, 0], ["Ir", "2c", 0.25, 0.25, 0.8376]], "relaxed_in": "r²SCAN", "before_relaxation": {"source": "a calculated one from the Alexandria database", "space_group": "P4/nmm", "origin_choice": 2, "cell": {"a": 4.538, "c": 7.564}, "sites": [["Sr", "2c", 0.25, 0.25, 0.3518], ["Ta", "2a", 0.75, 0.25, 0], ["Ir", "2c", 0.25, 0.25, 0.836]]}}, "notes_on_the_results": {"notes": ["The formation energy is relative to fcc Sr (ferromagnetic in r²SCAN, unlike the real metal; the moments lower that metal by about 8 meV per Sr atom), bcc Ta and fcc Ir.", "No lower state came from starting with parallel or opposed spins."]}, "run_times": {"relaxation_and_ground_state": ["The learned potential PET-MAD, first guess at the structure, which DFT may not use (6 atoms): 10 s on 4 vCPUs (AMD EPYC).", "r²SCAN single point, 11 runs: from 7 s (6 atoms, 192 k-points, light settings) to 35 s (12 atoms, 128 k-points, spin-polarised, light settings) on 4 vCPUs (AMD EPYC), summing to 3.0 min.", "r²SCAN single point (12 atoms, 96 k-points, spin-polarised, light settings): 14 s on 16 vCPUs (AMD EPYC).", "r²SCAN relaxation (6 atoms, 256 k-points, 8 steps): 23 s on 4 vCPUs (AMD EPYC).", "r²SCAN single point with band energies (6 atoms, 294 k-points, bands at 160 k-points): 18 s on 4 vCPUs (AMD EPYC).", "r²SCAN single point with density of states (6 atoms, 128 k-points, 1,024-point k-mesh for the density of states): 16 s on 4 vCPUs (AMD EPYC).", "r²SCAN+SOC single point with density of states (6 atoms, 128 k-points, 1,024-point k-mesh for the density of states): 15 s on 16 vCPUs (AMD EPYC).", "Together these used 24 vCPU-minutes."]}}